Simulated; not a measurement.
{"formula": "CsPbCrCl6", "space_group": "P312", "property": "band gap", "method": {"name": "HSE06, without phonons or spin–orbit coupling, but for the values that name the coupling", "program": "dft", "known_error": "In our tests on 44 magnetic insulators of 3d metals, HSE06 missed the measured gap, mostly an edge of absorption, by 0.7 eV on average, and was usually too wide."}, "notes": ["Whether the gap is direct is judged in the zone of the magnetic cell, which is twice as large as the crystal's primitive cell and folds its bands.", "Excitations within a partly filled d shell can absorb light far below this gap.", "That is with the moments along c, and is only an estimate, since a magnet's band edges may be other states in the two methods.", "The remaining notes are on the crystal's structure and ground state.", "r²SCAN+U+rVV10 can choose the wrong magnetic order, or give one to a crystal that really has none."], "structure": {"cell": {"a": 6.936, "c": 7.329}, "sites": [["Cs", "1a", 0, 0, 0], ["Pb", "1d", "1/3", "2/3", 0.5], ["Cr", "1f", "2/3", "1/3", 0.5], ["Cl", "6l", 0.3938, 0.0552, 0.6909]], "relaxed_in": "r²SCAN+U+rVV10 (U = 1 eV on Cr)", "starting_structure": "a calculated one from the Alexandria database"}, "values": {"band_gap_eV": 3.46, "gap_type": "indirect, but nearly direct", "least_direct_gap_eV": 3.48, "band_gap_with_spin_orbit_eV": 3.42, "sizes_of_the_largest_moments_within_atomic_spheres_μB": {"Cr": 2.77}}, "ground_state": {"method": "r²SCAN+U+rVV10", "program": "dft", "energy_above_hull_meV_per_atom": 86, "band_gap_eV": 2.51, "band_gap_with_spin_orbit_eV": 2.48, "magnetic_order": "antiferromagnetic"}, "notes_on_the_results": {"notes": ["The gap with spin–orbit coupling is HSE06's, less the 0.04 eV that the coupling takes from the gap in r²SCAN+U+rVV10 on this structure."]}, "run_times": {"this_property": ["HSE06 single point with band energies (18 atoms, 12 k-points, bands at 3 k-points, spin-polarised): 2.6 min on 16 vCPUs (Intel Xeon)."]}}